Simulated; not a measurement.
{"formula": "Ba2Cu3O4Cl2", "space_group": "I4/mmm", "property": "relaxed structure and ground state", "method": {"name": "PBE", "program": "dft", "in_general": "The crystal is relaxed with density functional theory in a plane-wave PAW code, using PBE, a GGA functional, with spin. DFT starts from a learned potential's guess (PET-MAD or PET-OMat) where that lies near the starting structure, and from the starting structure too where the guess goes far. A few collinear magnetic orders are tried wherever a moment survives, and the relaxation keeps the starting symmetry unless such an order lowers it. All this is at 0 K, for perfectly ordered crystals, without zero-point energy, spin–orbit coupling, a Hubbard U or long-range dispersion forces.", "caveats": ["The ground state's runs didn't search the filling of the open d or f shell, so a state of lower energy, perhaps with a gap, may have been missed."]}, "values": {"volume_Å3_per_atom": 20.17, "density_g_per_cm3": 4.49, "formation_energy_eV_per_atom": -1.541, "band_gap_eV": 0.0, "magnetic_order": "ferromagnetic", "net_spin_moment_μB_per_formula_unit": 0.75, "largest_atomic_spin_moment_μB": 0.43}, "structure": {"cell": {"a": 5.542, "c": 14.446}, "sites": [["Ba", "4e", 0, 0, 0.3625], ["Cu", "2a", 0, 0, 0], ["Cu", "4c", 0, 0.5, 0], ["O", "8h", 0.246, 0.246, 0], ["Cl", "4d", 0, 0.5, 0.25]], "relaxed_in": "PBE", "starting_structure": "a measured one from the Crystallography Open Database", "before_relaxation": {"space_group": "I4/mmm", "cell": {"a": 5.517, "c": 13.808}, "sites": [["Ba", "4e", 0, 0, 0.36], ["Cu", "2a", 0, 0, 0], ["Cu", "4c", 0, 0.5, 0], ["O", "8h", 0.25, 0.25, 0], ["Cl", "4d", 0, 0.5, 0.25]]}}, "measured": ["Measured at an unlisted temperature: a = 5.517 Å and c = 13.808 Å (Kipka and Müller-Buschbaum, Zeitschrift für anorganische und allgemeine Chemie, 1976; COD 2002172). The relaxed volume is 5.6% larger. In the measured cell, the relaxed fractional coordinates put every atom within 0.04 Å of its measured place."], "notes_on_the_results": {"notes": ["Relaxed Ba₂Cu₃O₄Cl₂: space group I4/mmm, 11 atoms in the primitive cell, 20.17 Å³ per atom, 4.49 g/cm³", "Neighbours: Ba has 4 O at 2.81 Å and 4 Cl at 3.21 Å. Cu1 has 4 O at 1.93 Å [CuO₄ square]. Cu2 has 4 O at 1.96 Å [CuO₄ square]. O has 3 Cu (1 at 1.93 and 2 at 1.96 Å) and 2 Ba at 2.81 Å. Cl has 4 Ba at 3.21 Å. The shortest Cu–Cu distance is 2.77 Å, Ba–Cu 3.41 Å and Ba–Ba 3.97 Å.", "Formation energy: −1.541 eV per atom, from bcc Ba (space group Im-3m), fcc Cu (space group Fm-3m), O₂ molecules and Cl₂ molecules.", "Magnetism: undecided, since the lowest states are too close to rank with confidence. One has opposed spins and no net moment, and the results here are for another, which is ferromagnetic, with a net moment of 0.75 μB per formula unit (μ₀M = 0.039 T). The moments within atomic spheres, whose radii are about 0.4 of each atom's shortest bond and so grow with it, are Cu1 0.43, O 0.06 μB.", "This is the lowest state found from 14 collinear starts. On the structure relaxed from parallel spins, rougher runs with fewer k-points give the states these energies in meV per magnetic atom, by the share of Cu1–Cu1 pairs that are opposed: parallel, 0; none at 5.54 Å and all at 8.22 Å, 0.0; half at 5.54 Å and 3/4 at 8.22 Å, +7.5; all at 5.54 Å and half at 8.22 Å, +18.3. With the full k-points, and relaxed only where that promised a gain, the best other state lies within 0.1 meV per magnetic atom of it. The list leaves out the state without moments, which lies at +49. The atoms that count as magnetic here are 1/3 of the Cu.", "Band gap (PBE): none, so it is a metal. Its electrons could fill whole bands, but these overlap the next by at least 0.94 eV. The density of states at the Fermi level, averaged over about 0.1 eV, is 0.23 per eV per atom. Its spin polarisation is 43%, in favour of the majority spin."]}, "run_times": {"this_calculation": ["PBE single point, 18 runs: from 5 s (11 atoms, 100 k-points, light settings) to 27 s (22 atoms, 64 k-points, spin-polarised, light settings) on 4 vCPUs (AMD EPYC), summing to 4.2 min.", "PBE single point, 3 runs (spin-polarised): from 18 s (44 atoms, 32 k-points, light settings) to 82 s (44 atoms, 144 k-points) on 16 vCPUs (AMD EPYC), summing to 2.0 min.", "PBE relaxation (11 atoms, 200 k-points, spin-polarised, 5 steps): 27 s on 16 vCPUs (AMD EPYC).", "PBE single point with band energies (11 atoms, 576 k-points, bands at 111 k-points, spin-polarised): 47 s on 16 vCPUs (Intel Xeon).", "Together these used 69 vCPU-minutes."]}}